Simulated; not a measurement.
{"material": "amorphous As₄₁Se₅₉", "nominal_atomic_percent": {"As": 41.0, "Se": 59.0}, "how_its_cells_were_made": "A learned potential (a NEP) cooled 6 melts of about 100 atoms (starting temperature 1200 K) at 0.7 K/ps, under 0.3 GPa, and another, PET-MAD, annealed them. VASP, in r²SCAN+rVV10 without spin, then relaxed each glass's atoms and volume at 0 K. The melts were cooled under a load, which was chosen to bring six trial glasses near their measured densities. So fast a quench leaves more disorder than a real glass has, and the composition may really crystallise or unmix.", "cell": "Number 2 of 6. One cell's values scatter about the glass's.", "atoms_in_the_cell": {"As": 42, "Se": 60}, "structure": {"method": "A learned potential's quench, last relaxed in r²SCAN+rVV10 by our DFT code.", "cubic_cell_side_angstrom": 14.212, "positions_angstrom": {"As": [[13.72, 7.53, 11.31], [5.71, 5.12, 11.67], [3.38, 4.13, 6.29], [11.27, 4.31, 8.4], [9.9, 3.32, 0.19], [4.52, 13.23, 7.52], [6.37, 12.12, 8.77], [12.06, 4.04, 4.57], [6.28, 7.29, 5.98], [8.34, 14.15, 11.12], [0.4, 4.07, 7.48], [2.35, 7.7, 6.09], [11.06, 7.49, 9.72], [12.06, 5.69, 1.3], [12.56, 0.43, 13.3], [6.27, 13.86, 5.81], [5.21, 11.2, 11.58], [3.97, 9.16, 8.82], [0.61, 2.38, 11.83], [8.36, 12.48, 2.47], [8.35, 7.99, 3.33], [3.19, 1.3, 1.43], [9.66, 2.34, 8.31], [2.91, 4.61, 13.93], [3.66, 12.69, 3.69], [9.58, 1.5, 3.21], [13.23, 7.27, 4.32], [12.77, 12.29, 7.65], [4.47, 4.52, 2.54], [13.0, 13.54, 4.2], [6.85, 8.32, 11.98], [7.59, 9.9, 0.36], [10.12, 11.4, 5.17], [0.52, 7.87, 0.22], [1.69, 4.97, 9.46], [10.54, 8.06, 6.22], [8.44, 3.08, 12.41], [7.11, 4.29, 7.09], [12.08, 11.8, 10.88], [1.12, 12.71, 0.3], [3.17, 14.19, 10.75], [9.83, 10.8, 10.48]], "Se": [[1.0, 7.29, 9.42], [5.01, 0.17, 2.59], [14.12, 0.1, 11.46], [11.91, 2.21, 2.93], [13.75, 10.86, 9.39], [2.64, 2.95, 3.09], [10.98, 13.61, 5.64], [8.03, 12.98, 7.23], [3.28, 11.08, 10.11], [11.22, 13.42, 9.29], [0.12, 5.88, 12.99], [6.22, 6.9, 10.11], [0.59, 13.67, 7.48], [9.27, 12.26, 12.37], [9.94, 14.05, 1.5], [9.59, 10.56, 1.67], [1.17, 8.38, 4.13], [10.07, 1.71, 11.18], [10.59, 10.25, 7.26], [3.06, 2.1, 11.88], [5.44, 2.93, 5.95], [7.61, 3.2, 9.2], [10.74, 5.68, 3.39], [1.29, 10.71, 1.65], [13.06, 2.74, 8.76], [6.56, 12.01, 0.89], [8.95, 3.21, 6.05], [10.09, 5.71, 14.14], [2.16, 2.4, 7.43], [10.03, 8.6, 11.62], [0.11, 0.79, 5.55], [4.92, 0.71, 9.24], [6.48, 8.41, 1.9], [2.66, 9.94, 6.94], [7.24, 1.06, 12.97], [4.27, 7.43, 4.63], [12.96, 12.66, 0.43], [3.82, 5.43, 8.34], [0.52, 9.37, 12.56], [11.1, 5.25, 10.63], [5.08, 3.57, 0.37], [7.36, 5.97, 4.26], [14.18, 5.04, 3.9], [4.79, 9.33, 13.05], [1.35, 14.16, 2.24], [5.65, 11.76, 4.75], [13.85, 11.43, 5.0], [6.8, 6.38, 13.41], [13.95, 2.28, 14.1], [7.61, 9.2, 5.31], [6.3, 9.72, 8.32], [3.62, 10.91, 1.99], [3.18, 6.25, 1.48], [12.43, 8.08, 1.06], [11.99, 10.52, 3.84], [9.3, 7.1, 8.05], [4.33, 13.18, 12.65], [3.48, 5.96, 12.03], [8.28, 3.13, 1.94], [12.81, 7.29, 6.71]]}}, "density": {"method": "The volume that VASP's r²SCAN+rVV10 gave after the learned potential's quench.", "known_error": "It was about 4% under the measured density in 32 chalcogenide glasses and films.", "g_per_cm3": 4.56}, "thermal_conductivity": {"method": "Calculated by the harmonic theory of Allen and Feldman, in r²SCAN+rVV10 without spin, by our plane-wave PAW DFT code. That relaxed the cell's atoms again at its volume, to 0.003 eV/Å, and found its force constants by perturbation theory, at 300 eV and Γ. They were interpolated to 4×4×4 wavevectors, with the long-ranged forces of the Born charges. A mode's diffusivity sums its couplings to the others by the heat flux, and we gave that sum's delta function a Gaussian's standard deviation of 0.37 meV, which is four spacings of the lower half of the modes. The modes have Bose–Einstein statistics, and the structure is frozen at every temperature. Anharmonicity, the long free paths of sound waves, any electrons' heat and a film's interfaces are left out.", "known_error": "It usually reads low, and it failed its check on changes. For about 35 chalcogenide glasses and films at room temperature, it gave a median of about 0.75 of the measured value, and 0.6 to 1.15 for eight in ten. Most bulk selenides read about 0.7, as did Ge₂Sb₂Te₅, the best-measured film, while one laboratory's films and two Te-rich glasses mostly read high. It followed the changes among bulk Ge–Ga–Se glasses, but among like tellurides it did worse than assuming none. Other temperatures are unchecked, and many such glasses soften or crystallise below 600 K.", "at_300_k_w_per_m_k": 0.155, "along_x_y_and_z_at_300_k_w_per_m_k": [0.152, 0.157, 0.156], "by_temperature_w_per_m_k": {"100 K": 0.137, "150 K": 0.147, "200 K": 0.151, "250 K": 0.154, "300 K": 0.155, "400 K": 0.156, "500 K": 0.157, "600 K": 0.157}}, "dielectric_response": {"method": "Perturbation theory in r²SCAN+rVV10 by our DFT code, on one shifted k-point, with the ions' part from the harmonic modes at Γ. One soft mode can dominate that part in a cell.", "known_error": "These weren't checked against measurements, and defect levels in a quenched cell's gap can inflate them. In 99 chalcogenide cells the electronic constant was a median 6% above that of a method in VASP, and the static one 9%.", "electronic_dielectric_constant": 8.92, "static_dielectric_constant": 12.4, "mean_born_charges_e": {"As": 1.74, "Se": -1.22}}, "run_times": ["r²SCAN+rVV10 relaxation, perturbation theory with a field and Allen–Feldman sums in our DFT code (102 atoms): 1,018 s on 16 vCPUs (AMD EPYC)."]}